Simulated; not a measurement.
{"formula": "Sr(VO)2(PO4)2·4H2O", "space_group": "Cc", "property": "magnetic ground state among collinear orders", "method": {"name": "r²SCAN+U (U = 1 eV on V)", "program": "dft", "known_error": "On oxides and halides with a U in our tests, it told rightly whether a magnet has a net moment or is an antiferromagnet in 158 of 184, missed measured ordered moments by 0.3 μB on average, and gave an order to 10 of 11 that really have none. Its competing phases and elements may have used any of our builds. Put on one zero, their energies agreed within 0.13 meV per atom in nine of ten, but about one magnetic run in fifty ended in another state."}, "notes": ["The moments are spins alone, and a site's is that within a sphere whose radius is about 0.4 of its atom's shortest bond.", "A label such as V1 counts that element's sites, in the structure's order.", "A U can give moments to a compound with one d electron that really has none, as it does the metal SrVO₃, and VO₂, whose ions really pair."], "caution": "Some of these results are doubtful; see the notes after them.", "values": {"magnetic_order": "ferromagnetic", "kind_of_order_is_decided_in_this_method": false, "net_moment_μB_per_formula_unit": 2.0, "magnetisation_T": 0.091, "site_moments_μB": {"V1": 0.72, "V2": 0.72, "O3": -0.12, "O4": -0.12}, "list_of_orders": [{"order": "spins opposed in all of the V1–V2 pairs at 4.59 Å, none at 4.62 Å and none at 5.87 Å", "energy_meV_per_magnetic_atom": -0.2}, {"order": "spins opposed in none of the V1–V2 pairs at 4.59 Å, all at 4.62 Å and none at 5.87 Å", "energy_meV_per_magnetic_atom": -0.2}, {"order": "spins opposed in all of the V1–V2 pairs at 4.59 Å, none at 4.62 Å and all at 5.87 Å", "energy_meV_per_magnetic_atom": -0.2}, {"order": "spins opposed in none of the V1–V2 pairs at 4.59 Å, all at 4.62 Å and all at 5.87 Å", "energy_meV_per_magnetic_atom": -0.2}, {"order": "parallel spins", "energy_meV_per_magnetic_atom": 0}]}, "structure": {"cell": {"a": 9.015, "b": 8.996, "c": 12.818, "beta": 100.49}, "sites": [["Sr", "4a", 0.0035, 0.1902, -0.0018], ["V", "4a", 0.1194, 0.1098, 0.7017], ["V", "4a", 0.1452, 0.3853, 0.2898], ["H", "4a", 0.0543, 0.144, 0.4461], ["H", "4a", 0.2222, 0.5014, 0.4977], ["H", "4a", 0.2018, 0.0682, 0.5032], ["H", "4a", 0.1935, 0.3404, 0.5382], ["H", "4a", 0.2934, 0.3166, 0.9318], ["H", "4a", 0.3383, 0.288, 0.0568], ["H", "4a", 0.4144, -0.004, 0.9296], ["H", "4a", 0.4296, 0.0248, 0.0522], ["P", "4a", 0.3832, 0.3598, 0.7451], ["P", "4a", 0.3828, 0.1403, 0.2428], ["O", "4a", 0.0012, 0.2287, 0.3237], ["O", "4a", 0.096, 0.0874, 0.5108], ["O", "4a", 0.1078, 0.3689, 0.1636], ["O", "4a", 0.1349, 0.1164, 0.8279], ["O", "4a", 0.2104, 0.3957, 0.476], ["O", "4a", 0.2559, 0.315, 0.9981], ["O", "4a", 0.2556, 0.0533, 0.1738], ["O", "4a", 0.2738, 0.2558, 0.673], ["O", "4a", 0.3021, 0.4561, 0.8159], ["O", "4a", 0.3212, 0.2442, 0.3203], ["O", "4a", 0.3854, 0.0405, 0.495], ["O", "4a", 0.4567, 0.4544, 0.6678], ["O", "4a", 0.4623, 0.2278, 0.1643], ["O", "4a", 0.4948, 0.038, 0.3142]], "relaxed_in": "r²SCAN+U (U = 1 eV on V)", "starting_structure": "a calculated one from the Materials Project"}, "ground_state": {"method": "r²SCAN+U", "program": "dft", "energy_above_hull_meV_per_atom": 0}, "notes_on_the_results": {"notes": ["By their coarse meshes of k-points, the list's energies can be several meV off.", "The lowest orders that were compared lie within 1 meV per magnetic atom of each other, so in this method the crystal would order only below about 10 K, if at all, unless other pairs of spins couple more strongly.", "The magnetic order is undecided, since the lowest states are too close to rank with confidence. One of them has opposed spins and no net moment, and the values are for another.", "No state is clearly lower than this one, of those found from 13 collinear starts. The list's distances and energies, per V, are from rougher runs with fewer k-points, on the structure relaxed from parallel spins. With the full k-points, and relaxed only where that promised a gain, the best other state lies 0.2 meV per V lower. That is so slight that parallel spins are shown by convention. The gap depends on the order: in r²SCAN+U and on the same k-points, another state, with opposed spins and no net moment, has a gap that is 0.23 eV wider. The list leaves out further states, from 0.0 up.", "The electrons with a U may settle in several states, and this is the lowest that a search found in this cell."]}}